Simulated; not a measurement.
{"formula": "BaNd2Ti3O10", "space_group": "P2_1/m", "property": "permittivity and refractive index", "units": {}, "notes": ["The starting structure is a calculated one from the Materials Project, with 64 atoms in the primitive cell.", "Our PAW files hold the 4f electrons of Nd in the core, as those of a trivalent ion, so its 4f moments and levels are left out unless a method treats that shell by name.", "A method without structure_from relaxed the crystal itself. Its time sums all of its runs on this crystal, with any search of magnetic orders. A method with structure_from starts from that ground state, whose runs its time leaves out, and so does one with relaxed_again_from, which then relaxes the crystal by its own method. Runs on elements and free atoms, which many crystals share, are mostly left out too. Machines differ, so like runs' times can differ severalfold. K-points are counted before symmetry."], "caution": "Some of these results are doubtful; see the notes after them.", "calculated": {"the local density approximation": [{"method": "LDA", "program": "The DFT code and perhaps", "structure_from": "LDA", "calculation": "the dielectric response", "qualified_as": {"refractive index": "of the electrons alone, at long wavelengths", "birefringence": "of the electrons alone, at long wavelengths; in size"}, "caution": "Some of these results are doubtful; see the notes after them.", "values": {"electronic permittivity": 5.44, "refractive index": 2.33, "birefringence": 0.103}, "details": {"electronic permittivity": "a mean over directions, with 5.52 along a, 5.63 across it in the plane of a and b, and 5.16 normal to that of the calculated P2_1/m cell", "refractive index": "a mean over directions, with 2.35 along a, 2.37 across it in the plane of a and b, and 2.27 normal to that of the calculated P2_1/m cell"}, "vCPU_hours": 86, "longest_run": "LDA DFPT Γ-point phonons, permittivity and Born charges with their ground state, unfinished (64 atoms, 24 k-points): 5.0 h on 16 vCPUs (Intel Xeon)"}], "GGAs": [{"method": "BLYP", "program": "dft", "structure_from": "BLYP", "calculation": "the dielectric response", "qualified_as": {"refractive index": "of the electrons alone, at long wavelengths", "birefringence": "of the electrons alone, at long wavelengths; in size"}, "caution": "Some of these results are doubtful; see the notes after them.", "values": {"electronic permittivity": 5.24, "refractive index": 2.29, "birefringence": 0.129}, "details": {"electronic permittivity": "a mean over directions, with 5.34 along a, 5.49 across it in the plane of a and b, and 4.9 normal to that of the calculated P2_1/m cell", "refractive index": "a mean over directions, with 2.31 along a, 2.34 across it in the plane of a and b, and 2.21 normal to that of the calculated P2_1/m cell"}, "vCPU_hours": 45, "longest_run": "BLYP DFPT Γ-point phonons, permittivity and Born charges with their ground state (64 atoms, 18 k-points, 32-point k-mesh for the field's response in a reduced basis): 2.8 h on 16 vCPUs (AMD EPYC)", "notes_on_the_results": {"notes": ["A vibration at Γ is imaginary, at 115i cm⁻¹, so in BLYP the crystal would distort, unless zero-point motion or heat holds it.", "Other imaginary ones lie at 90i, 74i and 36i cm⁻¹."]}}, {"method": "PBE", "program": "The DFT code and perhaps", "structure_from": "PBE", "calculation": "the dielectric response", "qualified_as": {"refractive index": "of the electrons alone, at long wavelengths", "birefringence": "of the electrons alone, at long wavelengths; in size"}, "values": {"electronic permittivity": 5.35, "refractive index": 2.31, "birefringence": 0.121}, "details": {"electronic permittivity": "a mean over directions, with 5.44 along a, 5.58 across it in the plane of a and b, and 5.02 normal to that of the calculated P2_1/m cell", "refractive index": "a mean over directions, with 2.33 along a, 2.36 across it in the plane of a and b, and 2.24 normal to that of the calculated P2_1/m cell"}, "vCPU_hours": 88, "longest_run": "PBE DFPT Γ-point phonons, permittivity and Born charges with their ground state, unfinished (64 atoms, 24 k-points): 5.0 h on 16 vCPUs (Intel Xeon)"}, {"method": "PBEsol", "program": "The DFT code and perhaps", "structure_from": "PBEsol", "calculation": "the dielectric response", "qualified_as": {"refractive index": "of the electrons alone, at long wavelengths", "birefringence": "of the electrons alone, at long wavelengths; in size"}, "caution": "Some of these results are doubtful; see the notes after them.", "values": {"electronic permittivity": 5.39, "refractive index": 2.32, "birefringence": 0.108}, "details": {"electronic permittivity": "a mean over directions, with 5.48 along a, 5.59 across it in the plane of a and b, and 5.09 normal to that of the calculated P2_1/m cell", "refractive index": "a mean over directions, with 2.34 along a, 2.36 across it in the plane of a and b, and 2.26 normal to that of the calculated P2_1/m cell"}, "vCPU_hours": 85, "longest_run": "PBEsol DFPT Γ-point phonons, permittivity and Born charges with their ground state, unfinished (64 atoms, 24 k-points): 5.0 h on 16 vCPUs (Intel Xeon)"}, {"method": "revPBE", "program": "dft", "structure_from": "revPBE", "calculation": "the dielectric response", "qualified_as": {"refractive index": "of the electrons alone, at long wavelengths", "birefringence": "of the electrons alone, at long wavelengths; in size"}, "caution": "Some of these results are doubtful; see the notes after them.", "values": {"electronic permittivity": 5.3, "refractive index": 2.3, "birefringence": 0.127}, "details": {"electronic permittivity": "a mean over directions, with 5.4 along a, 5.54 across it in the plane of a and b, and 4.96 normal to that of the calculated P2_1/m cell", "refractive index": "a mean over directions, with 2.32 along a, 2.35 across it in the plane of a and b, and 2.23 normal to that of the calculated P2_1/m cell"}, "vCPU_hours": 80, "longest_run": "revPBE DFPT Γ-point phonons, permittivity and Born charges with their ground state (64 atoms, 24 k-points, 96-point k-mesh for the field's response in a reduced basis): 5.0 h on 16 vCPUs (AMD EPYC)", "notes_on_the_results": {"notes": ["A vibration at Γ is imaginary, at 116i cm⁻¹, so in revPBE the crystal would distort, unless zero-point motion or heat holds it.", "Other imaginary ones lie at 88i, 67i and 37i cm⁻¹."]}}, {"method": "RPBE", "program": "dft", "structure_from": "RPBE", "calculation": "the dielectric response", "qualified_as": {"refractive index": "of the electrons alone, at long wavelengths", "birefringence": "of the electrons alone, at long wavelengths; in size"}, "caution": "Some of these results are doubtful; see the notes after them.", "values": {"electronic permittivity": 5.28, "refractive index": 2.3, "birefringence": 0.129}, "details": {"electronic permittivity": "a mean over directions, with 5.39 along a, 5.52 across it in the plane of a and b, and 4.93 normal to that of the calculated P2_1/m cell", "refractive index": "a mean over directions, with 2.32 along a, 2.35 across it in the plane of a and b, and 2.22 normal to that of the calculated P2_1/m cell"}, "vCPU_hours": 76, "longest_run": "RPBE DFPT Γ-point phonons, permittivity and Born charges with their ground state (64 atoms, 18 k-points, 32-point k-mesh for the field's response in a reduced basis): 4.7 h on 16 vCPUs (Intel Xeon)", "notes_on_the_results": {"notes": ["A vibration at Γ is imaginary, at 126i cm⁻¹, so in RPBE the crystal would distort, unless zero-point motion or heat holds it.", "Other imaginary ones lie at 100i, 81i and 34i cm⁻¹."]}}], "GGAs with dispersion forces": [{"method": "PBE+D3", "program": "dft", "structure_from": "PBE+D3", "calculation": "the dielectric response", "qualified_as": {"refractive index": "of the electrons alone, at long wavelengths", "birefringence": "of the electrons alone, at long wavelengths; in size"}, "caution": "Some of these results are doubtful; see the notes after them.", "values": {"electronic permittivity": 5.38, "refractive index": 2.32, "birefringence": 0.116}, "details": {"electronic permittivity": "a mean over directions, with 5.46 along a, 5.61 across it in the plane of a and b, and 5.07 normal to that of the calculated P2_1/m cell", "refractive index": "a mean over directions, with 2.34 along a, 2.37 across it in the plane of a and b, and 2.25 normal to that of the calculated P2_1/m cell"}, "vCPU_hours": 26, "longest_run": "PBE+D3 DFPT Γ-point phonons, permittivity and Born charges with their ground state (64 atoms, 24 k-points, 192-point k-mesh for the field's response in a reduced basis): 48 min on 32 vCPUs (AMD EPYC)", "notes_on_the_results": {"notes": ["A vibration at Γ is imaginary, at 78i cm⁻¹, so in PBE+D3 the crystal would distort, unless zero-point motion or heat holds it.", "Other imaginary ones lie at 19i cm⁻¹."]}}, {"method": "revPBE+D3", "program": "dft", "structure_from": "revPBE+D3", "calculation": "the dielectric response", "qualified_as": {"refractive index": "of the electrons alone, at long wavelengths", "birefringence": "of the electrons alone, at long wavelengths; in size"}, "caution": "Some of these results are doubtful; see the notes after them.", "values": {"electronic permittivity": 5.35, "refractive index": 2.31, "birefringence": 0.115}, "details": {"electronic permittivity": "a mean over directions, with 5.43 along a, 5.58 across it in the plane of a and b, and 5.05 normal to that of the calculated P2_1/m cell", "refractive index": "a mean over directions, with 2.33 along a, 2.36 across it in the plane of a and b, and 2.25 normal to that of the calculated P2_1/m cell"}, "vCPU_hours": 47, "longest_run": "revPBE+D3 DFPT Γ-point phonons, permittivity and Born charges with their ground state (64 atoms, 24 k-points, 192-point k-mesh for the field's response in a reduced basis): 88 min on 32 vCPUs (Intel Xeon)", "notes_on_the_results": {"notes": ["A vibration at Γ is imaginary, at 78i cm⁻¹, so in revPBE+D3 the crystal would distort, unless zero-point motion or heat holds it.", "Other imaginary ones lie at 1i cm⁻¹."]}}], "meta-GGAs": [{"method": "r²SCAN", "program": "dft", "structure_from": "r²SCAN", "calculation": "the dielectric response", "qualified_as": {"refractive index": "of the electrons alone, at long wavelengths", "birefringence": "of the electrons alone, at long wavelengths; in size"}, "caution": "Some of these results are doubtful; see the notes after them.", "values": {"static permittivity": 95.8, "electronic permittivity": 4.89, "refractive index": 2.21, "birefringence": 0.0888}, "details": {"static permittivity": "a mean over directions, with 159 along a, 94.6 across it in the plane of a and b, and 33.6 normal to that of the calculated P2_1/m cell", "electronic permittivity": "a mean over directions, with 4.97 along a, 5.05 across it in the plane of a and b, and 4.66 normal to that of the calculated P2_1/m cell", "refractive index": "a mean over directions, with 2.23 along a, 2.25 across it in the plane of a and b, and 2.16 normal to that of the calculated P2_1/m cell"}, "vCPU_hours": 52, "longest_run": "r²SCAN DFPT Γ-point phonons, permittivity and Born charges with their ground state (64 atoms, 24 k-points, 96-point k-mesh for the field's response in a reduced basis): 97 min on 32 vCPUs (AMD EPYC)"}, {"method": "r²SCAN", "program": "dft", "structure_from": "r²SCAN+rVV10", "calculation": "the dielectric response", "qualified_as": {"refractive index": "of the electrons alone, at long wavelengths", "birefringence": "of the electrons alone, at long wavelengths; in size"}, "caution": "Some of these results are doubtful; see the notes after them.", "values": {"electronic permittivity": 4.91, "refractive index": 2.22, "birefringence": 0.0847}, "details": {"electronic permittivity": "a mean over directions, with 4.98 along a, 5.06 across it in the plane of a and b, and 4.69 normal to that of the calculated P2_1/m cell", "refractive index": "a mean over directions, with 2.23 along a, 2.25 across it in the plane of a and b, and 2.17 normal to that of the calculated P2_1/m cell"}, "vCPU_hours": 98, "longest_run": "r²SCAN+rVV10 finite-difference Γ-point phonons with their ground state (64 atoms, 24 k-points): 5.8 h on 16 vCPUs (Intel Xeon)", "time_is_shared_with": ["r²SCAN+rVV10"]}, {"method": "r²SCAN", "program": "dft", "structure_from": "r²SCAN+D4", "calculation": "the dielectric response", "qualified_as": {"refractive index": "of the electrons alone, at long wavelengths", "birefringence": "of the electrons alone, at long wavelengths; in size"}, "caution": "Some of these results are doubtful; see the notes after them.", "values": {"electronic permittivity": 4.9, "refractive index": 2.21, "birefringence": 0.0867}, "details": {"electronic permittivity": "a mean over directions, with 4.97 along a, 5.05 across it in the plane of a and b, and 4.67 normal to that of the calculated P2_1/m cell", "refractive index": "a mean over directions, with 2.23 along a, 2.25 across it in the plane of a and b, and 2.16 normal to that of the calculated P2_1/m cell"}, "vCPU_hours": 26, "longest_run": "r²SCAN+D4 finite-difference Γ-point phonons with their ground state (64 atoms, 24 k-points): 77 min on 16 vCPUs (AMD EPYC)", "time_is_shared_with": ["r²SCAN+D4"]}, {"method": "r²SCAN+D3", "program": "dft", "structure_from": "r²SCAN+D3", "calculation": "the dielectric response", "qualified_as": {"refractive index": "of the electrons alone, at long wavelengths", "birefringence": "of the electrons alone, at long wavelengths; in size"}, "caution": "Some of these results are doubtful; see the notes after them.", "values": {"static permittivity": 67.0, "electronic permittivity": 4.91, "refractive index": 2.21, "birefringence": 0.0852}, "details": {"static permittivity": "a mean over directions, with 99.7 along a, 70.8 across it in the plane of a and b, and 30.3 normal to that of the calculated P2_1/m cell", "electronic permittivity": "a mean over directions, with 4.98 along a, 5.06 across it in the plane of a and b, and 4.68 normal to that of the calculated P2_1/m cell", "refractive index": "a mean over directions, with 2.23 along a, 2.25 across it in the plane of a and b, and 2.16 normal to that of the calculated P2_1/m cell"}, "vCPU_hours": 53, "longest_run": "r²SCAN+D3 DFPT Γ-point phonons, permittivity and Born charges with their ground state (64 atoms, 24 k-points, 96-point k-mesh for the field's response in a reduced basis): 99 min on 32 vCPUs (AMD EPYC)"}, {"method": "r²SCAN+D4", "program": "dft", "structure_from": "r²SCAN+D4", "calculation": "the dielectric response", "caution": "Some of these results are doubtful; see the notes after them.", "values": {"static permittivity": 74.3}, "details": {"static permittivity": "a mean over directions, with 114 along a, 77.6 across it in the plane of a and b, and 31.6 normal to that of the calculated P2_1/m cell"}, "vCPU_hours": 26, "longest_run": "r²SCAN+D4 finite-difference Γ-point phonons with their ground state (64 atoms, 24 k-points): 77 min on 16 vCPUs (AMD EPYC)", "time_is_shared_with": ["r²SCAN"]}, {"method": "r²SCAN+rVV10", "program": "dft", "structure_from": "r²SCAN+rVV10", "calculation": "the dielectric response", "caution": "Some of these results are doubtful; see the notes after them.", "values": {"static permittivity": 61.7}, "details": {"static permittivity": "a mean over directions, with 89.7 along a, 65.8 across it in the plane of a and b, and 29.5 normal to that of the calculated P2_1/m cell"}, "vCPU_hours": 98, "longest_run": "r²SCAN+rVV10 finite-difference Γ-point phonons with their ground state (64 atoms, 24 k-points): 5.8 h on 16 vCPUs (Intel Xeon)", "time_is_shared_with": ["r²SCAN"]}], "hybrid functionals": [{"method": "B3LYP", "program": "The DFT code and perhaps", "structure_from": "B3LYP", "calculation": "the dielectric response", "qualified_as": {"refractive index": "of the electrons alone, at long wavelengths", "birefringence": "of the electrons alone, at long wavelengths; in size"}, "caution": "Some of these results are doubtful; see the notes after them.", "values": {"electronic permittivity": 4.49, "refractive index": 2.12, "birefringence": 0.072}, "details": {"electronic permittivity": "a mean over directions, with 4.55 along a, 4.62 across it in the plane of a and b, and 4.31 normal to that of the calculated P2_1/m cell", "refractive index": "a mean over directions, with 2.13 along a, 2.15 across it in the plane of a and b, and 2.08 normal to that of the calculated P2_1/m cell"}, "vCPU_hours": 337, "longest_run": "B3LYP DFPT Γ-point phonons with their ground state, unfinished (64 atoms, 9 k-points): 10 h on 32 vCPUs (Intel Xeon)"}, {"method": "HSE06", "program": "The DFT code and perhaps", "structure_from": "HSE06", "calculation": "the dielectric response", "qualified_as": {"refractive index": "of the electrons alone, at long wavelengths", "birefringence": "of the electrons alone, at long wavelengths; in size"}, "caution": "Some of these results are doubtful; see the notes after them.", "values": {"electronic permittivity": 4.48, "refractive index": 2.12, "birefringence": 0.0586}, "details": {"electronic permittivity": "a mean over directions, with 4.51 along a, 4.59 across it in the plane of a and b, and 4.34 normal to that of the calculated P2_1/m cell", "refractive index": "a mean over directions, with 2.12 along a, 2.14 across it in the plane of a and b, and 2.08 normal to that of the calculated P2_1/m cell"}, "vCPU_hours": 339, "longest_run": "HSE06 DFPT Γ-point phonons with their ground state, unfinished (64 atoms, 9 k-points): 10 h on 32 vCPUs (Intel Xeon)"}, {"method": "HSE06+D3", "program": "dft", "structure_from": "HSE06+D3", "calculation": "the dielectric response", "qualified_as": {"refractive index": "of the electrons alone, at long wavelengths", "birefringence": "of the electrons alone, at long wavelengths; in size"}, "notes": ["The force constants come from a coarser k-mesh than usual, and are corrected by the change that r²SCAN shows between the two."], "caution": "Some of these results are doubtful; see the notes after them.", "values": {"static permittivity": 46.1, "electronic permittivity": 4.53, "refractive index": 2.13, "birefringence": 0.051}, "details": {"static permittivity": "a mean over directions, with 60 along a, 50.3 across it in the plane of a and b, and 28.1 normal to that of the calculated P2_1/m cell", "electronic permittivity": "a mean over directions, with 4.54 along a, 4.63 across it in the plane of a and b, and 4.41 normal to that of the calculated P2_1/m cell", "refractive index": "a mean over directions, with 2.13 along a, 2.15 across it in the plane of a and b, and 2.1 normal to that of the calculated P2_1/m cell"}, "vCPU_hours": 340, "longest_run": "HSE06+D3 DFPT Γ-point phonons with their ground state (64 atoms, 9 k-points): 6.2 h on 32 vCPUs (AMD EPYC)"}, {"method": "HSEsol", "program": "The DFT code and perhaps", "structure_from": "HSEsol", "calculation": "the dielectric response", "qualified_as": {"refractive index": "of the electrons alone, at long wavelengths", "birefringence": "of the electrons alone, at long wavelengths; in size"}, "caution": "Some of these results are doubtful; see the notes after them.", "values": {"electronic permittivity": 4.55, "refractive index": 2.13, "birefringence": 0.0542}, "details": {"electronic permittivity": "a mean over directions, with 4.57 along a, 4.65 across it in the plane of a and b, and 4.42 normal to that of the calculated P2_1/m cell", "refractive index": "a mean over directions, with 2.14 along a, 2.16 across it in the plane of a and b, and 2.1 normal to that of the calculated P2_1/m cell"}, "vCPU_hours": 335, "longest_run": "HSEsol DFPT Γ-point phonons with their ground state, unfinished (64 atoms, 9 k-points): 10 h on 32 vCPUs (Intel Xeon)"}, {"method": "PBE0", "program": "dft", "structure_from": "PBE0", "calculation": "the dielectric response", "qualified_as": {"refractive index": "of the electrons alone, at long wavelengths", "birefringence": "of the electrons alone, at long wavelengths; in size"}, "notes": ["The force constants come from a coarser k-mesh than usual, and are corrected by the change that r²SCAN shows between the two."], "caution": "Some of these results are doubtful; see the notes after them.", "values": {"static permittivity": 102, "electronic permittivity": 4.46, "refractive index": 2.11, "birefringence": 0.0563}, "details": {"static permittivity": "a mean over directions, with 172 along a, 95.5 across it in the plane of a and b, and 36.9 normal to that of the calculated P2_1/m cell", "electronic permittivity": "a mean over directions, with 4.49 along a, 4.56 across it in the plane of a and b, and 4.33 normal to that of the calculated P2_1/m cell", "refractive index": "a mean over directions, with 2.12 along a, 2.14 across it in the plane of a and b, and 2.08 normal to that of the calculated P2_1/m cell"}, "vCPU_hours": 405, "longest_run": "PBE0 DFPT Γ-point phonons with their ground state (64 atoms, 9 k-points): 9.5 h on 32 vCPUs (Intel Xeon)"}, {"method": "r²SCAN0", "program": "The DFT code and perhaps", "structure_from": "r²SCAN0", "calculation": "the dielectric response", "qualified_as": {"refractive index": "of the electrons alone, at long wavelengths", "birefringence": "of the electrons alone, at long wavelengths; in size"}, "caution": "Some of these results are doubtful; see the notes after them.", "values": {"electronic permittivity": 4.28, "refractive index": 2.07, "birefringence": 0.0449}, "details": {"electronic permittivity": "a mean over directions, with 4.3 along a, 4.36 across it in the plane of a and b, and 4.18 normal to that of the calculated P2_1/m cell", "refractive index": "a mean over directions, with 2.07 along a, 2.09 across it in the plane of a and b, and 2.04 normal to that of the calculated P2_1/m cell"}, "vCPU_hours": 348, "longest_run": "r²SCAN0 DFPT Γ-point phonons with their ground state, unfinished (64 atoms, 9 k-points): 10 h on 32 vCPUs (Intel Xeon)"}, {"method": "r²SCANh", "program": "The DFT code and perhaps", "structure_from": "r²SCANh", "calculation": "the dielectric response", "qualified_as": {"refractive index": "of the electrons alone, at long wavelengths", "birefringence": "of the electrons alone, at long wavelengths; in size"}, "caution": "Some of these results are doubtful; see the notes after them.", "values": {"electronic permittivity": 4.6, "refractive index": 2.15, "birefringence": 0.0698}, "details": {"electronic permittivity": "a mean over directions, with 4.65 along a, 4.73 across it in the plane of a and b, and 4.43 normal to that of the calculated P2_1/m cell", "refractive index": "a mean over directions, with 2.16 along a, 2.17 across it in the plane of a and b, and 2.1 normal to that of the calculated P2_1/m cell"}, "vCPU_hours": 337, "longest_run": "r²SCANh DFPT Γ-point phonons with their ground state, unfinished (64 atoms, 9 k-points): 10 h on 32 vCPUs (AMD EPYC)"}]}, "notes_on_the_results": {"notes_on_several_methods": [{"methods": ["LDA", "PBEsol", "r²SCAN", "r²SCAN+D3", "r²SCAN+D4", "r²SCAN+rVV10", "B3LYP", "HSE06", "HSE06+D3", "HSEsol", "PBE0", "r²SCAN0", "r²SCANh"], "note": "Its relaxation moved far from the starting structure, so its bonding may differ from the real crystal's."}, {"methods": ["BLYP", "revPBE", "RPBE", "PBE+D3", "revPBE+D3"], "note": "The static permittivity is too unsure to count as a result."}]}}